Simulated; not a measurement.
{"property": "formation energy and charge levels of a defect in a 2D semiconductor or insulator", "host": "monolayer h-BN (honeycomb)", "formula": "BN", "defect": "F on a site of N beside a vacancy on a site of N", "symbol": "F_N–v_N", "series": ["Atoms on a site of N, beside a vacancy on a site of N, in monolayer h-BN, with what is put in changing", "Monolayers with F on the site of an anion beside a vacancy on the site of an anion, with the host changing"], "method": "Plane-wave PAW DFT in our DFT code, on a free-standing monolayer that repeats only in its plane, with no symmetry and no vibrations. r²SCAN+rVV10 made 80 rough relaxations in a cell of 50 sites at one k-point, from different sites, remade bonds, random moves and net spins, and from the lowest neutral shapes among 120 relaxations in a learned potential. The search had no starts from the learned potential PET-MAD. In 3,051 other cases its starts gave a neutral form over 0.1 eV (4% of a typical gap) below the other first starts' in 1.0%, and such a form of another defect in 2.4%. That test covered only neutral states. r²SCAN+rVV10 relaxed the lowest few at each charge in the main cell of 162 sites at Γ, and HSE06, which has no dispersion here, relaxed the lowest few of those, and each charge's shape at the next. r²SCAN+rVV10 also tried HSE06's lowest. rev-vdW-DF2 relaxed only r²SCAN+rVV10's lowest, or failing that HSE06's. Each of these three functionals has its own lattice, which is held. Forces were brought under 0.025 eV/Å. The charges from −2 to +2 were tried. The screened hybrid is a single point on HSE06's structure. It is r²SCAN with a share of exact exchange that follows the sheet's calculated screening, from 18% at short range to 100% at long range. Spin–orbit coupling is only in the values that name it, which are single points with any moment along the normal. Each listed charge's lowest state in the main cell was tested by our DFT code's search for lower electronic states. A charged cell is corrected to a lone defect by our own form of the dielectric-slab correction (after Komsa and others, Phys. Rev. X 4, 031044), with r²SCAN+rVV10's static polarisabilities and the far atoms' potentials.", "lab_check_and_known_error": "This kind missed its lab check for levels, sites and ionisation energies, and passed it for the type of doping. The levels were measured by tunnelling in Mo and W dichalcogenides on substrates, while these sheets are free, and are themselves uncertain by 0.1 to 0.35 eV. With spin–orbit shifts added, HSE06's one-electron levels missed 21 measured depths by 0.30 eV on average (14% of the gap, against a mark of 10%), mostly by being shallower, and ordered 87% of clearly different pairs rightly. Its charge transition levels missed 12 by 0.29 eV (15%), the screened hybrid's by 0.27 (14%), and both ordered only 55% rightly. HSE06 had the measured type of doping in 24 of 26 cases, and the site, shape or spin in 10 of 14, some of them measured on thicker crystals, and two hosts' ionisation energies missed by 3% on average. Before doubtful measurements were set aside those were 25 of 29, 10 of 15 and, for three hosts, 6%. No formation energy was checked against a measurement. In r²SCAN+rVV10, and mostly in Mo and W dichalcogenides, a cell about twice as large moved formation energies and levels by 0.02 eV on average (under 1% of the mean energy or gap), though a shallow carrier's can move by 0.2. In that functional VASP repeated 49 formation energies to 0.02 eV on average (0.7% of their mean size), and 99 levels to under 0.01 eV (0.3% of the gap). In 59 cases from across this kind, a search with three times the starts found an HSE06 state that was over 0.1 eV lower (4% of a typical gap) at 10 of 195 charges, by up to 0.85 eV, though at none in a Mo or W dichalcogenide.", "definitions": "A defect counts as named while its guests stay near their sites and no other atom leaves its own by most of a bond. Other defects of the same atoms, such as swaps, weren't searched in full. Charge transition levels are thermodynamic, between the lowest shapes and spins found at each charge, and include the weakly screened energy of charging a sheet in vacuum. Of the band gaps, only the screened hybrid's and G₀W₀'s have that energy too, so a level just beyond another method's edge (a negative depth) can be inside a free sheet's gap. The screened hybrid's depths can be a few tenths of an eV too large, as its gap is mostly wider than G₀W₀'s and lacks spin–orbit coupling. A substrate or a dielectric would narrow the gap, and make donors and acceptors shallower. A carrier spreads over the cell if its mean weight on the outer half of the atoms is over 60% of that on all. A charge that is only such a carrier isn't counted, and a method that doesn't hold a charge has no value for its levels. A defect that is positive at mid-gap acts as a donor, and one that is negative as an acceptor, while a neutral one may still be a deep trap. There two charges are given where a level lies within 0.1 eV, and a neutral defect's spread carrier counts as given up. The screening length is 2π times the in-plane polarisability. One-electron levels are Kohn–Sham eigenvalues above that method's valence band, aligned by the far atoms with no charge correction. They're among the ten bands on either side of the last filled one, less those that spread over the cell. Without spin or spin–orbit coupling each holds two electrons. HSE06's solid reservoirs have r²SCAN+rVV10's cells, which are scaled to its own minimum unless they hold layers, chains or molecules. In a limit that is rich in one of the host's elements, the monolayer sets the other's, and no further compound is considered. A method in which the monolayer is unstable against its elements has no such limits. Heights count from the bent sheet, and nearest atoms are in Å from the defect's middle, with z along the normal. Moments are Hirshfeld's. A small v is a vacancy.", "notes": ["The bottom of this sheet's conduction band is a weakly bound state near the vacuum level, so depths from it are less sure.", "F_N–v_N(+1) bends or strains the whole cell, so its energy depends on the cell's size.", "F_N–v_N(-1) bends or strains the whole cell, so its energy depends on the cell's size.", "In r²SCAN+rVV10 the level to the charge -2 lies well inside the conduction band, and isn't listed."], "host_values": {"lattice_constants_Å": {"HSE06": [2.495], "r²SCAN+rVV10": [2.499], "rev-vdW-DF2": [2.509]}, "bonds_in_HSE06_Å": {"B–N": [1.44]}, "band_gap_eV": {"HSE06": 5.67, "screened hybrid": 7.72, "r²SCAN+rVV10": 5.21, "rev-vdW-DF2": 4.36, "r²SCAN+rVV10 with spin–orbit coupling": 5.21, "G₀W₀ from r²SCAN, on HSE06's structure": 7.34}, "valence_band_from_the_vacuum_eV": {"HSE06": -6.57, "screened hybrid": -7.85, "r²SCAN+rVV10": -6.04, "rev-vdW-DF2": -5.97, "r²SCAN+rVV10 with spin–orbit coupling": -6.04}, "static_screening_length_in_r²SCAN+rVV10_Å": 8.6, "formation_energy_eV_per_formula_unit": {"HSE06": -2.67, "r²SCAN+rVV10": -2.69, "rev-vdW-DF2": -2.55}}, "formation_energy_when_neutral_eV": {"from F₂ gas and N₂ gas": {"HSE06": 8.41, "r²SCAN+rVV10": 8.39, "rev-vdW-DF2": 8.1}, "on the two limits": "They are lower bounds, since a guest's own compounds with the host's elements may form first, which can raise them by several eV.", "B-rich, with F from F₂ gas": {"HSE06": 3.07, "r²SCAN+rVV10": 3.02, "rev-vdW-DF2": 3.0}, "N-rich, with F from F₂ gas": {"HSE06": 8.41, "r²SCAN+rVV10": 8.39, "rev-vdW-DF2": 8.1}}, "energy_to_part_it_into_its_two_neutral_defects_eV": {"HSE06": 1.77, "r²SCAN+rVV10": 1.69, "rev-vdW-DF2": 1.66}, "charge_with_the_Fermi_level_at_mid_gap": {"HSE06": "0", "screened hybrid": "0", "r²SCAN+rVV10": "0", "rev-vdW-DF2": "0"}, "charges_stable_within_the_gap": {"HSE06": [1, 0, -1], "screened hybrid": [1, 0, -1]}, "charge_transition_levels": [{"transition": "(+2/+1)", "from_the_vacuum_eV": {"HSE06": -7.92, "screened hybrid": -7.9, "r²SCAN+rVV10": -7.72, "rev-vdW-DF2": -7.9, "r²SCAN+rVV10 with spin–orbit coupling": -7.72}, "above_the_valence_band_eV": {"HSE06": -1.35, "screened hybrid": -0.06, "r²SCAN+rVV10": -1.68, "rev-vdW-DF2": -1.93, "r²SCAN+rVV10 with spin–orbit coupling": -1.68}, "below_the_conduction_band_eV": {"HSE06": 7.02, "screened hybrid": 7.78, "r²SCAN+rVV10": 6.88, "rev-vdW-DF2": 6.29, "r²SCAN+rVV10 with spin–orbit coupling": 6.88}}, {"transition": "(+1/0)", "from_the_vacuum_eV": {"HSE06": -4.69, "screened hybrid": -4.73, "r²SCAN+rVV10": -4.75, "rev-vdW-DF2": -4.9, "r²SCAN+rVV10 with spin–orbit coupling": -4.75}, "above_the_valence_band_eV": {"HSE06": 1.87, "screened hybrid": 3.12, "r²SCAN+rVV10": 1.3, "rev-vdW-DF2": 1.08, "r²SCAN+rVV10 with spin–orbit coupling": 1.3}, "below_the_conduction_band_eV": {"HSE06": 3.79, "screened hybrid": 4.6, "r²SCAN+rVV10": 3.91, "rev-vdW-DF2": 3.29, "r²SCAN+rVV10 with spin–orbit coupling": 3.91}}, {"transition": "(0/-1)", "from_the_vacuum_eV": {"HSE06": -2.52, "screened hybrid": -2.49, "r²SCAN+rVV10": -2.43, "rev-vdW-DF2": -2.78, "r²SCAN+rVV10 with spin–orbit coupling": -2.43}, "above_the_valence_band_eV": {"HSE06": 4.05, "screened hybrid": 5.36, "r²SCAN+rVV10": 3.61, "rev-vdW-DF2": 3.19, "r²SCAN+rVV10 with spin–orbit coupling": 3.61}, "below_the_conduction_band_eV": {"HSE06": 1.62, "screened hybrid": 2.36, "r²SCAN+rVV10": 1.6, "rev-vdW-DF2": 1.17, "r²SCAN+rVV10 with spin–orbit coupling": 1.6}}], "agreement_of_the_methods": "HSE06, r²SCAN+rVV10 and rev-vdW-DF2 agree on the sign of the formation energy from the elements, and span 0.31 eV, or 4% of the largest. HSE06, screened hybrid, r²SCAN+rVV10 and rev-vdW-DF2 agree on its charge at mid-gap. From the vacuum, the 4 functionals' (+2/+1) levels span 0.20 eV, or 4% of HSE06's gap. From the vacuum, the 4 functionals' (+1/0) levels span 0.21 eV, or 4% of HSE06's gap. From the vacuum, the 4 functionals' (0/-1) levels span 0.35 eV, or 6% of HSE06's gap.", "states": [{"charge": 2, "method": "HSE06", "net_spin_μB": 1, "structure": "One B lies 0.79 Å sideways from a site of N, with 1 N at 1.43 Å and 1 B at 1.81 Å. From it, that site's other neighbours are 1 B at 2.05 Å. One F lies 0.20 Å along the normal and 0.21 Å sideways from a site of N, with 2 B at 1.47 and 1.49 Å. A site of B is empty. The sheet bends by 0.5 Å across the cell.", "largest_moments_μB": ["B 0.37", "B 0.21", "B 0.14", "N 0.07"], "Bader_charges_e": ["B +0.80", "F -0.88"], "one_electron_levels_in_the_gap_eV": {"HSE06": ["1.98: up, empty, 77% on B, 22% on N", "4.24: up, empty, 76% on B, 20% on N", "4.81: up, empty, 73% on B, 24% on N", "4.88: up, empty, 56% on B, 28% on N, 16% on F", "5.24: up, empty, 73% on B, 25% on N", "5.42: up, empty, 71% on B, 27% on N", "5.52: up, empty, 70% on B, 28% on N", "5.59: up, empty, 66% on B, 32% on N", "5.67: up, empty, 71% on B, 27% on N", "1.27: down, empty, 82% on B, 15% on N", "2.24: down, empty, 79% on B, 20% on N", "4.28: down, empty, 76% on B, 20% on N", "4.84: down, empty, 72% on B, 24% on N", "4.99: down, empty, 52% on B, 31% on N, 17% on F", "5.28: down, empty, 74% on B, 24% on N", "5.46: down, empty, 72% on B, 27% on N", "5.57: down, empty, 72% on B, 27% on N"], "r²SCAN+rVV10 with spin–orbit coupling": ["0.62: empty", "1.21: empty", "1.44: empty", "3.51: empty", "3.56: empty", "4.06: empty", "4.11: empty", "4.22: empty", "4.45: empty", "4.49: empty", "4.54: empty", "4.68: empty", "4.73: empty", "4.80: empty", "4.85: empty", "4.90: empty", "4.94 (×2): empty", "4.99 (×2): empty"]}, "charge_correction_eV": 3.5, "nearest_atoms": ["B -0.64 0.40 0.03", "F 1.17 -1.16 -0.38", "N -1.43 -0.80 0.04", "B 0.96 1.69 -0.07", "B 2.40 -0.36 -0.28", "B 1.07 -2.64 -0.25", "B -1.70 1.86 0.20", "B -2.83 -0.27 0.17", "B -1.45 -2.34 -0.04", "N 0.92 3.11 -0.01", "N 3.55 -1.11 -0.28", "N 2.30 -3.25 -0.26", "N -2.89 1.15 0.29", "N -0.22 -3.13 -0.14", "N 2.21 1.02 -0.18", "N -1.56 3.24 0.18", "B 3.56 -2.55 -0.27", "B -0.30 3.93 0.08"]}, {"charge": 1, "method": "HSE06", "net_spin_μB": 0, "structure": "One B lies 0.06 Å along the normal and 0.62 Å sideways from a site of N, with 1 N at 1.56 Å and 2 B at 1.68 and 1.84 Å. One F lies 0.32 Å along the normal and 0.22 Å sideways from a site of N, with 2 B at 1.47 Å. A site of B is empty. The sheet bends by 0.9 Å across the cell.", "Bader_charges_e": ["B +0.66", "F -0.88"], "one_electron_levels_in_the_gap_eV": {"HSE06": ["0.14: filled, 81% on B, 17% on N", "3.22: empty, 81% on B, 18% on N", "4.90: empty, 75% on B, 20% on N, 5% on F", "5.39: empty, 50% on B, 38% on N, 12% on F", "5.45: empty, 72% on B, 24% on N"], "r²SCAN+rVV10 with spin–orbit coupling": ["0.26 (×2): filled", "2.38 (×2): empty", "4.14 (×2): empty", "4.69 (×2): empty", "4.86 (×2): empty", "4.94 (×2): empty", "5.05 (×2): empty"]}, "charge_correction_eV": 0.87, "nearest_atoms": ["B -0.70 0.89 0.07", "F 1.07 -0.85 -0.63", "N -1.53 -0.43 0.09", "B 0.82 1.90 -0.17", "B 0.96 -2.30 -0.38", "B 2.30 -0.05 -0.50", "B -1.80 2.10 0.43", "B -1.54 -1.95 -0.05", "N 0.81 3.37 -0.07", "N -0.32 -2.79 -0.20", "N 2.19 -2.94 -0.38", "B -2.92 0.06 0.35", "N 3.45 -0.80 -0.49", "N 2.14 1.32 -0.38", "N -3.03 1.46 0.63", "N -1.69 3.52 0.36", "B 3.46 -2.24 -0.43", "B -0.42 4.18 0.13"], "next_states_found": [{"higher_by_eV": {"HSE06": 0.25}, "net_spin_μB": 0, "structure": "One B lies 0.64 Å along the normal and 0.63 Å sideways from a site of B, with 1 F at 1.32 Å, 1 N at 1.43 Å and 1 B at 1.96 Å. One F lies 1.76 Å along the normal and 0.47 Å sideways from a site of B, with 1 B at 1.32 Å. A site of N is empty, and around it B–B is 1.99 Å, against 2.50 Å in the perfect sheet. A site of N is empty, and around it B–B is 2.56 Å, against 2.50 Å in the perfect sheet. The sheet bends by 0.2 Å across the cell."}]}, {"charge": 0, "method": "HSE06", "net_spin_μB": 1, "structure": "One B lies 0.61 Å along the normal and 0.77 Å sideways from a site of B, with 1 F at 1.36 Å, 1 N at 1.53 Å and 1 B at 1.78 Å. One F lies 1.79 Å along the normal and 0.55 Å sideways from a site of B, with 1 B at 1.36 Å. A site of N is empty, and around it B–B is 1.98 Å, against 2.50 Å in the perfect sheet. A site of N is empty, and around it B–B is 2.56 Å, against 2.50 Å in the perfect sheet. The sheet bends by 0.3 Å across the cell.", "largest_moments_μB": ["B 0.29", "B 0.24", "B 0.16", "F 0.07"], "Bader_charges_e": ["B +1.40", "F -0.88"], "one_electron_levels_in_the_gap_eV": {"HSE06": ["1.71: up, filled, 74% on B, 19% on N, 6% on F", "4.92: up, empty, 80% on B, 18% on N", "5.53: up, empty, 75% on B, 20% on N, 5% on F", "4.03: down, empty, 79% on B, 15% on N, 6% on F", "4.96: down, empty, 80% on B, 18% on N"], "r²SCAN+rVV10 with spin–orbit coupling": ["1.64: filled", "3.34: empty", "4.09: empty", "4.15: empty", "4.78: empty", "5.06: empty"]}, "nearest_atoms": ["B -0.62 0.30 0.71", "F 0.08 0.08 1.86", "B 2.19 -0.63 -0.04", "B 1.19 -2.34 0.03", "B 0.95 1.64 0.03", "N -1.46 -0.87 0.21", "B -1.59 1.74 0.33", "N -0.11 -3.04 0.10", "N 2.16 0.87 -0.05", "B -1.39 -2.32 0.14", "N 0.95 3.09 0.11", "B -2.77 -0.31 -0.02", "N -2.81 1.12 -0.06", "N -1.53 3.18 0.31", "N 2.32 -3.23 0.00", "N 3.52 -1.15 -0.08", "B -0.27 3.87 0.22", "B 3.58 -2.57 -0.05"], "next_states_found": [{"higher_by_eV": {"HSE06": 0.54}, "net_spin_μB": 1, "structure": "One B lies 0.53 Å sideways from a site of N, with 2 B at 1.63 and 1.70 Å and 1 N at 1.69 Å. One F lies 0.31 Å along the normal and 0.22 Å sideways from a site of N, with 2 B at 1.46 and 1.48 Å. A site of B is empty. The sheet bends by 0.7 Å across the cell."}]}, {"charge": -1, "method": "HSE06", "net_spin_μB": 0, "structure": "One B lies 0.53 Å along the normal and 0.58 Å sideways from a site of N, with 1 F at 1.43 Å, 2 B at 1.69 and 1.81 Å and 1 N at 1.75 Å. One F lies 1.87 Å along the normal and 0.63 Å sideways from a site of B, with 1 B at 1.43 Å. From it, that site's other neighbours are 1 N at 2.54 Å. A site of N is empty, and around it B–B is 1.96 Å, against 2.50 Å in the perfect sheet. The sheet bends by 0.5 Å across the cell.", "Bader_charges_e": ["B +1.29", "F -0.88"], "one_electron_levels_in_the_gap_eV": {"HSE06": ["0.11 (×2): filled, 62% on N, 31% on B, 8% on F", "0.21: filled, 85% on N, 15% on B", "0.88: filled, 80% on N, 18% on B", "2.86: filled, 78% on B, 13% on N, 9% on F", "5.55: empty, 80% on B, 19% on N"], "r²SCAN+rVV10 with spin–orbit coupling": ["0.02 (×2): filled", "0.14 (×2): filled", "0.22 (×4): filled", "0.88 (×2): filled", "2.87 (×2): filled", "4.74 (×2): empty"]}, "charge_correction_eV": 0.96, "nearest_atoms": ["B -0.50 0.48 0.80", "F 0.09 0.08 2.04", "B 0.87 1.46 0.12", "B 1.16 -2.37 0.02", "B 2.16 -0.68 -0.05", "N -1.47 -0.88 0.28", "B -1.68 1.68 0.69", "B -1.41 -2.31 0.17", "N -0.14 -3.07 0.10", "N 2.16 0.80 -0.05", "N 0.90 2.98 0.17", "B -2.79 -0.35 0.22", "N 2.29 -3.29 -0.03", "N -2.92 1.08 0.35", "N 3.51 -1.21 -0.12", "N -1.60 3.13 0.55", "B -0.33 3.77 0.35", "B 3.55 -2.63 -0.09"]}], "lowest_neutral_shapes_of_the_search": [{"method": "r²SCAN+rVV10, roughly, in the small cell", "above_the_lowest_eV": 0.0, "net_spin_μB": 1, "structure": "One B lies 0.66 Å along the normal and 0.76 Å sideways from a site of B, with 1 F at 1.35 Å, 1 N at 1.51 Å and 1 B at 1.77 Å. One F lies 1.76 Å along the normal and 0.55 Å sideways from a site of B, with 1 B at 1.35 Å. A site of N is empty, and around it B–B is 2.03 Å, against 2.50 Å in the perfect sheet. A site of N is empty, and around it B–B is 2.60 Å, against 2.50 Å in the perfect sheet. The sheet bends by 0.2 Å across the cell."}, {"method": "r²SCAN+rVV10, roughly, in the small cell", "above_the_lowest_eV": 0.36, "net_spin_μB": 1, "structure": "One B lies 0.50 Å sideways from a site of N, with 2 B at 1.62 and 1.70 Å and 1 N at 1.74 Å. One F lies 0.33 Å along the normal and 0.23 Å sideways from a site of N, with 2 B at 1.48 Å. A site of B is empty. The sheet bends by 0.4 Å across the cell."}, {"method": "r²SCAN+rVV10, roughly, in the small cell", "above_the_lowest_eV": 0.5, "net_spin_μB": 1, "structure": "One B lies 0.50 Å along the normal and 0.67 Å sideways from a site of B, with 1 N at 1.44 Å and 1 B at 1.80 Å. One F lies 1.45 Å along the normal and 0.57 Å sideways from a site of N, with 1 B at 1.35 Å. From it, that site's other neighbours are 1 B at 2.65 Å. A site of N is empty, and around it B–B is 2.07 Å, against 2.50 Å in the perfect sheet. The sheet bends by 0.4 Å across the cell."}, {"method": "r²SCAN+rVV10, roughly, in the small cell", "above_the_lowest_eV": 0.91, "net_spin_μB": 1, "structure": "One B lies 0.63 Å sideways from a site of N, with 1 N at 1.58 Å and 2 B at 1.69 and 1.86 Å. One F lies 1.40 Å along the normal and 0.53 Å sideways from a site of N, with 1 B at 1.35 Å. From it, that site's other neighbours are 1 B at 2.57 Å. A site of B is empty. The sheet bends by 0.4 Å across the cell."}], "run_times": ["r²SCAN+rVV10 single point in our DFT code (50 atoms): 9 s on 4 vCPUs (AMD EPYC).", "r²SCAN+rVV10 rough relaxations of the search, up to eight in turn, in our DFT code, 16 runs (49 atoms): 57 to 3,612 s each on 4 vCPUs (AMD EPYC, AMD EPYC 9755, Intel Xeon).", "relaxations with a learned potential, and not DFT (49 atoms): 15 s on one shared H100.", "r²SCAN+rVV10 single point in our DFT code, 6 runs (161 to 162 atoms): 28 to 125 s each on 16 vCPUs (AMD EPYC, AMD EPYC 9755, Intel Xeon 6975P-C).", "r²SCAN+rVV10 relaxation in our DFT code, 11 runs (161 atoms): 254 to 1,262 s each on 16 vCPUs (AMD EPYC 9755, Intel Xeon 6975P-C).", "HSE06 single point in our DFT code (162 atoms): 16 s on one H200.", "HSE06 relaxation in our DFT code, 12 runs (161 atoms): 13 to 42 s each on one H100.", "HSE06 search for a lower electronic state in our DFT code, 4 runs (161 atoms): 27 to 38 s each on one H100.", "r²SCAN+rVV10 search for a lower electronic state in our DFT code, 4 runs (161 atoms): 190 to 249 s each on 16 vCPUs (AMD EPYC 9755, Intel Xeon 6975P-C).", "screened hybrid single point in our DFT code (162 atoms): 33 s on one H200.", "screened hybrid single point with a search for a lower electronic state in our DFT code, 4 runs (161 atoms): 44 to 90 s each on one H100.", "rev-vdW-DF2 single point in our DFT code (162 atoms): 27 s on 16 vCPUs (AMD EPYC).", "rev-vdW-DF2 relaxation with a search for a lower electronic state in our DFT code, 4 runs (161 atoms): 136 to 373 s each on 16 vCPUs (AMD EPYC 9755, Intel Xeon 6975P-C).", "r²SCAN+rVV10 spin–orbit single point in our DFT code (162 atoms): 14 s on one H200.", "r²SCAN+rVV10 spin–orbit single point with a search for a lower electronic state in our DFT code, 4 runs (161 atoms): 11 to 26 s each on one H100."]}